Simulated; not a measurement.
{"formula": "KMnF6", "space_group": "P-1", "property": "band gap", "method": {"name": "HSE06, without phonons or spin–orbit coupling", "program": "dft", "known_error": "In our tests on 44 magnetic insulators of 3d metals, HSE06 missed the measured gap, mostly an edge of absorption, by 0.7 eV on average, and was usually too wide."}, "notes": ["The least direct gap is taken within one spin.", "HSE06's band edges were sought on its k-mesh, at points where the ground state's bands lie at or near their edges, and where its own levels pointed to a narrower gap. So a place that symmetry doesn't fix is usually taken from those bands, and is only rough.", "HSE06 can hold up moments and open a false gap in a compound that is really a metal, as many with one d electron or a mixed valence are.", "Coordinates of k are in the reciprocal axes of the conventional cell.", "The remaining notes are on the crystal's structure and ground state.", "r²SCAN+U can choose the wrong magnetic order, or give one to a crystal that really has none.", "With a U, an order of the d orbitals can distort a crystal far more than it really does."], "structure": {"cell": {"a": 4.747, "b": 4.813, "c": 4.879, "alpha": 98.17, "beta": 97.23, "gamma": 97.53}, "sites": [["K", "1a", 0, 0, 0], ["Mn", "1h", 0.5, 0.5, 0.5], ["F", "2i", 0.1932, 0.575, 0.2951], ["F", "2i", 0.2901, 0.2008, 0.5783], ["F", "2i", 0.422, 0.7136, 0.7998]], "relaxed_in": "r²SCAN+U (U = 1.7 eV on Mn)", "starting_structure": "a calculated one, made by putting other elements into a structure from the Materials Project or the Crystallography Open Database and relaxing it with the learned potential PET-OMat"}, "values": {"band_gap_eV": 1.88, "gap_type": "indirect", "valence_top_at": "near k = (0.29, −0.3, 0.5)", "conduction_bottom_at": "zone-boundary point k = (0, 0, 0.5)", "least_direct_gap_eV": 1.94, "least_direct_gap_at": "zone-boundary point k = (0, 0, 0.5)", "sizes_of_the_largest_moments_within_atomic_spheres_μB": {"Mn": 1.8}}, "ground_state": {"method": "r²SCAN+U", "program": "dft", "energy_above_hull_meV_per_atom": 50, "band_gap_eV": 0.16, "magnetic_order": "ferromagnetic"}, "notes_on_the_results": {"notes": ["Both edges belong to the majority spin.", "The remaining notes are on the crystal's structure and ground state.", "The crystal's relaxation began in space group R-3m with 8 atoms in the primitive cell, and didn't keep that symmetry."]}, "run_times": {"this_property": ["HSE06 single point with band energies, 2 runs (8 atoms, 75 k-points, spin-polarised): 49 s (bands at 8 k-points) and 65 s (bands at 7 k-points) on 16 vCPUs (Intel Xeon)."]}}